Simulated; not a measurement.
{"formula": "Ta2O5", "space_group": "C2/c", "property": "a dopant's or impurity's charge states, levels and formation energy", "of": {"defect": "Al on Ta's site"}, "series": ["Guests on Ta's site in Ta2O5 (C2/c)", "Al on Ta's site in different crystals"], "results": {"r²SCAN": {"method": {"name": "r²SCAN supercell at one k-point, searched from several starting structures in PBEsol, corrected for its size, and set against HSE06's band edges, with the energies of the states that are stable or nearly so from a larger supercell of 168 atoms", "program": "VASP 6.6.1 for the supercells and the alignment of the band edges, and our DFT code for the host's permittivities, gap in HSE06 and competing phases, with our own scripts for the search, the relaxations and the size correction", "known_error": "As it's run here, against 16 measured levels of s and p elements on a site (12 in Si or Ge), this method was 0.09 eV off on average, or 7% of the gap (34% at worst), where guessing mid-gap is 31% off. That passed our mark. It gave no value for 2 more. The tests of the method as it's run here weren't blind: the calculation, and our rules for which values count, were refined after results on those cases had been seen, though nothing was fitted to them. Formation energies were checked only for 8 interstitial 3d metals in Si, and were 0.43 eV (16%) from measured ones on average, and mostly too low.", "formation_energies": "They are VASP's, all raised by 0.18 eV, which is our DFT code's difference from it on single points at a charge of −2, each with its own elements. That is because VASP's PAW files here are lighter."}, "values": {"host_band_gap_in_HSE06_eV": 4.74, "stable_charges": [0, -1, -2], "further_charges_may_be_stable": true, "transition_levels": [{"charges": "0/-1", "above_valence_band_eV": 0.9, "below_conduction_band_eV": 3.84}, {"charges": "-1/-2", "above_valence_band_eV": 1.25, "below_conduction_band_eV": 3.49}], "formation_energy_with_fermi_level_at_valence_band_top_eV": {"0": 4.13, "-1": 5.02, "-2": 6.28}, "formation_energy_with_fermi_level_in_mid_gap_eV": 1.54, "growth_for_these_energies": {"favours_the_defect": "most", "chemical_potentials_from_elements_at_0_K_eV": {"Al": -6.78, "Ta": -8.07}, "in_equilibrium_with": ["O₂ gas at 1000 K and 1 bar", "solid AlTaO₄ from the Materials Project"]}, "unpaired_electrons": {"0": 0, "-1": 1, "-2": 0}}, "bader_charges": {"method": "Bader's partition of r²SCAN's density in our DFT code, on VASP's structures and spins, in units of e. They are usually much smaller than formal charges.", "by_the_cell's_charge": {"0": {"guest": 2.61, "atom_that_it_replaces": 3.05, "nearest_neighbours": [{"element": "O", "count": 6, "mean_charge": -1.14, "in_the_perfect_crystal": -1.23}]}, "−1": {"guest": 2.61, "atom_that_it_replaces": 3.05, "nearest_neighbours": [{"element": "O", "count": 6, "mean_charge": -1.24, "in_the_perfect_crystal": -1.23}]}, "−2": {"guest": 2.61, "atom_that_it_replaces": 3.05, "nearest_neighbours": [{"element": "O", "count": 6, "mean_charge": -1.31, "in_the_perfect_crystal": -1.23}]}}}, "second_code": {"method": "Our DFT code repeated the stable states in r²SCAN as single points on VASP's structures and spins, with its own PAW files and its own energies of the elements. It then searched each for a lower electronic state, with the spin free and the atoms held. The structures, the band edges, any change in a larger supercell and any hydrogen-like estimate are taken from the first calculation, so those aren't checked.", "levels_above_valence_band": {"(0/−1)": {"VASP_eV": 0.9, "dft_eV": 0.94, "difference_as_percent_of_the_gap": 0.9}, "(−1/−2)": {"VASP_eV": 1.25, "dft_eV": 1.25, "difference_as_percent_of_the_gap": -0.1}}, "formation_energy_from_the_elements_in_mid_gap": {"VASP_eV": 2.64, "dft_eV": 2.82, "difference_as_percent": 6.7}, "search_by_charge": {"0": "It found no state more than 0.05 eV lower.", "−1": "It found no state more than 0.05 eV lower.", "−2": "It found no state more than 0.05 eV lower."}}, "g0w0": {"method": "Our DFT code ran G₀W₀ from r²SCAN, without spin–orbit coupling, on the host's own cell, with a k-mesh of 3×3×3, and on the defect's closed shells, with the supercell's 70 sites and one k-point. A closed shell's quasiparticle gives the level with the atoms held, and our own code corrects that for the cell's size, taking its charge as a point. VASP's energy of the relaxation that follows is added where an electron leaves, and subtracted where one arrives. A level that takes several electrons at once is the mean of its steps. These levels weren't converged in the cell's size or checked against measurements, and a d or f level can depend strongly on the functional from which G₀W₀ starts.", "host's_gap_eV": 4.9, "levels": {"(0/−1)": {"r²SCAN's_level_as_percent_of_HSE06's_gap": 19, "G₀W₀'s_level_above_its_valence_band_eV": 1.25, "as_percent_of_its_gap": 25, "steps": [{"from_charge": 0, "to_charge": -1, "G₀W₀'s_level_with_the_atoms_held_eV": 4.84, "r²SCAN's_relaxation_energy_eV": 3.6}]}, "(−1/−2)": {"r²SCAN's_level_as_percent_of_HSE06's_gap": 26, "G₀W₀'s_level_above_its_valence_band_eV": 0.85, "as_percent_of_its_gap": 17, "steps": [{"from_charge": -2, "to_charge": -1, "G₀W₀'s_level_with_the_atoms_held_eV": 0.2, "r²SCAN's_relaxation_energy_eV": 0.6, "change_in_a_larger_supercell_eV": 0.05}]}}}}, "HSE06": {"method": {"name": "HSE06 supercell at one k-point, with the atoms relaxed from where r²SCAN left them after a search in PBEsol, and corrected for its size, with r²SCAN's changes of energy in a larger supercell of 168 atoms", "program": "Our DFT code, after the semilocal runs in VASP 6.6.1, with our own scripts for the search, the relaxations and the size correction", "known_error": "As it's run here, against 18 measured levels of s and p elements on a site (13 in Si or Ge), this method was 0.08 eV off on average, or 9% of the gap (36% at worst), and mostly too high, where guessing mid-gap is 32% off. That passed our mark. The tests of the method as it's run here weren't blind: the calculation, and our rules for which values count, were refined after results on those cases had been seen, though nothing was fitted to them."}, "values": {"host_band_gap_eV": 4.75, "stable_charges": [0, -1, -2], "further_charges_may_be_stable": true, "transition_levels": [{"charges": "0/-1", "above_valence_band_eV": 1.18, "below_conduction_band_eV": 3.57}, {"charges": "-1/-2", "above_valence_band_eV": 1.24, "below_conduction_band_eV": 3.51}], "capture_of_a_carrier": {"charge_before": -1, "captures": "electron", "zero_phonon_line_eV": 3.51, "relaxation_energy_eV": 1.84, "mean_phonon_energy_meV": 54, "huang_rhys_factor": 34.2, "classical_barrier_to_nonradiative_capture_eV": 0.38, "emission_peak_if_radiative_eV": 1.67, "emission_width_at_300_K_eV": 0.84}}}, "DD-RSH-CAM": {"method": {"name": "DD-RSH-CAM supercell at one k-point, with the atoms relaxed from where r²SCAN left them after a search in PBEsol, and from its own state with a further hole, and corrected for its size, with r²SCAN's changes of energy in a larger supercell of 168 atoms", "program": "Our DFT code, after the semilocal runs in VASP 6.6.1, with our own scripts for the search, the relaxations and the size correction", "known_error": "As it's run here, against 16 measured levels of s and p elements on a site (13 in Si or Ge), this method was 0.10 eV off on average, or 10% of the gap (42% at worst), and mostly too high, where guessing mid-gap is 31% off. That passed our mark. It gave no value for 2 more. The tests of the method as it's run here weren't blind: the calculation, and our rules for which values count, were refined after results on those cases had been seen, though nothing was fitted to them."}, "values": {"host_band_gap_eV": 5.64, "stable_charges": [0, -1, -2], "further_charges_may_be_stable": true, "transition_levels": [{"charges": "0/-1", "above_valence_band_eV": 1.8, "below_conduction_band_eV": 3.84}, {"charges": "-1/-2", "above_valence_band_eV": 2.19, "below_conduction_band_eV": 3.46}], "capture_of_a_carrier": {"charge_before": -1, "captures": "electron", "zero_phonon_line_eV": 3.46, "relaxation_energy_eV": 2.01, "mean_phonon_energy_meV": 53, "huang_rhys_factor": 37.7, "classical_barrier_to_nonradiative_capture_eV": 0.26, "emission_peak_if_radiative_eV": 1.45, "emission_width_at_300_K_eV": 0.88}}}}, "formation_energy_from_the_elements_in_mid_gap": {"about": "The guest comes from its element at 0 K, and any atom that it replaces returns to its own, so no compound limits their chemical potentials. The Fermi level is in the middle of HSE06's gap, and each method has its own lowest charge there. The elements have r²SCAN's structures and magnetic orders in each method, but for weak moments and moves worth under 0.05 eV, and any change that r²SCAN found in a larger supercell is added in each, unless the notes on HSE06 say otherwise. Unless it's noted otherwise, the r²SCAN and rev-vdW-DF2 values are VASP's, shifted by our DFT code's difference from it on single points in r²SCAN. The HSE06 value comes from the same code and supercells as its levels, with no dispersion forces. The rev-vdW-DF2 value comes from single points in VASP on r²SCAN's structures and spins, at each charge within 0.5 eV of the lowest in r²SCAN. HSE06's and rev-vdW-DF2's formation energies haven't been checked against measurements. HSE06's value rests on elemental Ta, and a hybrid is poorly suited to a metal with partly filled d bands.", "r²SCAN": {"program": "VASP, shifted towards our DFT code", "charge": -2, "energy_eV": 2.82}, "HSE06": {"program": "our DFT code", "charge": -2, "energy_eV": 2.92, "by_charge_with_fermi_level_at_valence_band_top_eV": {"0": 5.26, "−1": 6.43, "−2": 7.67}}, "rev-vdW-DF2": {"program": "VASP, shifted towards our DFT code", "charge": -2, "energy_eV": 2.51}, "agreement": {"on_the_sign": "they agree", "spread_eV": 0.41, "spread_as_percent_of_the_mean_size": 15}}, "explaining_quantities": {"about": "These are for the first supercell, and the charges that came out stable, except those whose energy is only an estimate. Each functional relaxes from the last one's structure, and stops once it's predicted to gain under 8 meV more (16 in r²SCAN, after its first step), so distances may be a few hundredths of an Å off its own minimum, or still the last one's. One k-point can split bonds that should be equal, by as much as 6% for a soft centre in a narrow gap, and so a splitting of that size doesn't show a real distortion. A guest's move off its site may be false too. Orbitals are Kohn–Sham ones at the supercell's one k-point, which misses the band edges, and count from that functional's own valence-band top with no correction for the cell's charge, so they aren't transition levels. The nearest atoms needn't all be bonded.", "host_band_edges_on_r²SCAN's_structure_with_the_mean_potentials_aligned": {"r²SCAN": {"valence_band_top_eV": 0.0, "conduction_band_bottom_eV": 3.63}, "HSE06": {"valence_band_top_eV": -0.72, "conduction_band_bottom_eV": 4.02}}, "host_static_permittivity_in_r²SCAN_principal_values": [20.1, 29.1, 47.3], "r²SCAN": {"moments_and_shares": "within VASP's atomic spheres", "nearest_atoms_of_the_replaced_atom_Å": {"O": [1.84, 1.91, 1.99, 1.99, 2.13, 2.16]}, "by_charge": {"0": {"nearest_atoms_Å": {"O": [1.79, 1.84, 1.84, 1.97, 2.05, 2.11]}, "guest_off_its_site_Å": 0.18, "largest_move_of_a_host_atom_Å": 0.67, "the_cell's_moment_μB": 0, "highest_filled_orbital": {"eV": 0.03, "percent_on_the_guest": 0}, "lowest_empty_orbital": {"eV": 3.33, "percent_on_the_guest": 0}}, "-1": {"nearest_atoms_Å": {"O": [1.86, 1.89, 1.9, 1.94, 1.96, 2.01]}, "guest_off_its_site_Å": 0.19, "largest_move_of_a_host_atom_Å": 0.19, "the_cell's_moment_μB": 1, "moment_on_the_guest_μB": -0.01, "highest_filled_orbital": {"eV": -0.04, "percent_on_the_guest": 0}, "lowest_empty_orbital": {"eV": 1.49, "percent_on_the_guest": 0}}, "-2": {"no_atom_moved_in_this_functional": true, "nearest_atoms_Å": {"O": [1.84, 1.87, 1.9, 1.99, 2.02, 2.03]}, "guest_off_its_site_Å": 0.11, "largest_move_of_a_host_atom_Å": 0.21, "the_cell's_moment_μB": 0, "highest_filled_orbital": {"eV": 0.03, "percent_on_the_guest": 0}, "lowest_empty_orbital": {"eV": 3.73, "percent_on_the_guest": 0}}}}, "HSE06": {"moments_and_shares": "Hirshfeld's and Voronoi's, in our DFT code", "nearest_atoms_of_the_replaced_atom_Å": {"O": [1.83, 1.91, 1.98, 1.99, 2.12, 2.15]}, "by_charge": {"0": {"nearest_atoms_Å": {"O": [1.79, 1.84, 1.85, 1.96, 2.05, 2.1]}, "guest_off_its_site_Å": 0.19, "largest_move_of_a_host_atom_Å": 0.68, "the_cell's_moment_μB": 0, "highest_filled_orbital": {"eV": 0.01, "percent_on_the_guest": 0}, "lowest_empty_orbital": {"eV": 4.85, "percent_on_the_guest": 0}}, "-1": {"nearest_atoms_Å": {"O": [1.87, 1.9, 1.91, 1.94, 1.98, 2.02]}, "guest_off_its_site_Å": 0.19, "largest_move_of_a_host_atom_Å": 0.18, "the_cell's_moment_μB": 1, "moment_on_the_guest_μB": 0.02, "highest_filled_orbital": {"eV": -0.07, "percent_on_the_guest": 0}, "lowest_empty_orbital": {"eV": 2.73, "percent_on_the_guest": 1}}, "-2": {"nearest_atoms_Å": {"O": [1.83, 1.87, 1.9, 2.0, 2.02, 2.04]}, "guest_off_its_site_Å": 0.1, "largest_move_of_a_host_atom_Å": 0.22, "the_cell's_moment_μB": 0, "highest_filled_orbital": {"eV": -0.05, "percent_on_the_guest": 0}, "lowest_empty_orbital": {"eV": 4.84, "percent_on_the_guest": 0}}}}, "DD-RSH-CAM": {"moments_and_shares": "Hirshfeld's and Voronoi's, in our DFT code", "nearest_atoms_of_the_replaced_atom_Å": {"O": [1.82, 1.9, 1.98, 1.99, 2.12, 2.14]}, "by_charge": {"0": {"nearest_atoms_Å": {"O": [1.78, 1.84, 1.89, 1.91, 2.0, 2.15]}, "guest_off_its_site_Å": 0.29, "largest_move_of_a_host_atom_Å": 0.16, "the_cell's_moment_μB": 2, "moment_on_the_guest_μB": 0.02, "highest_filled_orbital": {"eV": -0.11, "percent_on_the_guest": 0}, "lowest_empty_orbital": {"eV": 3.85, "percent_on_the_guest": 1}}, "-1": {"nearest_atoms_Å": {"O": [1.87, 1.89, 1.9, 1.93, 1.99, 2.03]}, "guest_off_its_site_Å": 0.19, "largest_move_of_a_host_atom_Å": 0.18, "the_cell's_moment_μB": 1, "moment_on_the_guest_μB": 0.02, "highest_filled_orbital": {"eV": -0.08, "percent_on_the_guest": 0}, "lowest_empty_orbital": {"eV": 4.44, "percent_on_the_guest": 1}}, "-2": {"nearest_atoms_Å": {"O": [1.82, 1.87, 1.89, 2.02, 2.02, 2.05]}, "guest_off_its_site_Å": 0.11, "largest_move_of_a_host_atom_Å": 0.23, "the_cell's_moment_μB": 0, "highest_filled_orbital": {"eV": -0.03, "percent_on_the_guest": 0}, "lowest_empty_orbital": {"eV": 5.76, "percent_on_the_guest": 0}}}}}, "structure": {"host": {"relaxed_in": "r²SCAN", "relaxed_by": "our DFT code", "cell": {"a": 12.823, "b": 4.867, "c": 5.535, "beta": 103.8}, "sites": [["Ta", "8f", 0.1403, 0.2463, 0.2657], ["O", "4e", 0, 0.1033, 0.25], ["O", "8f", 0.1103, 0.4453, 0.9752], ["O", "8f", 0.2049, 0.0705, 0.6276]], "starting_structure": "a calculated one from the Open Quantum Materials Database"}, "defect_in_r²SCAN": {"supercell_vectors_Å": [[6.411, -7.301, 0.028], [-7.755, -2.434, 5.341], [-5.068, -7.301, -5.397]], "the_16_nearest_atoms_from_the_guest_by_charge_Å": {"0": [["O", -1.72, -0.48, 0.0], ["O", -0.02, 1.06, -1.5], ["O", 1.0, -1.37, -0.73], ["O", -0.03, 1.67, 1.05], ["O", 1.41, 1.26, 0.78], ["O", 0.33, -0.71, 1.96], ["O", 2.81, -1.16, 1.36], ["O", -1.14, -1.53, -2.74], ["Ta", 2.1, 0.15, 2.63], ["Ta", -3.45, 0.12, -0.16], ["Ta", 0.63, -2.22, -2.61], ["O", -0.71, -3.22, 1.17], ["Ta", 0.55, 2.48, -2.48], ["Ta", -0.68, -2.21, 2.7], ["Ta", 2.8, -2.2, -0.18], ["O", -2.92, 1.69, -1.24]], "-1": [["O", -1.74, -0.61, -0.24], ["O", -0.7, 1.49, 0.92], ["O", 0.0, 0.9, -1.67], ["O", 0.26, -0.81, 1.74], ["O", 0.93, -1.47, -0.9], ["O", 1.74, 0.9, 0.42], ["Ta", 2.09, 0.07, 2.34], ["O", 2.78, -1.44, 1.27], ["Ta", -3.47, -0.03, -0.34], ["Ta", -0.73, -2.33, 2.5], ["Ta", -0.75, 2.45, 2.44], ["O", -0.78, -3.35, 0.97], ["O", 0.91, 3.36, -0.89], ["O", 2.34, 1.56, -2.24], ["Ta", 2.7, -2.36, -0.33], ["O", -1.22, -1.64, -2.97]], "-2": [["O", -0.04, 0.91, -1.6], ["O", -1.74, -0.68, -0.15], ["O", -0.69, 1.45, 1.02], ["O", 0.96, -1.54, -0.82], ["O", 0.28, -0.86, 1.81], ["O", 1.78, 0.86, 0.49], ["Ta", 2.09, 0.03, 2.41], ["O", 2.81, -1.48, 1.34], ["Ta", -3.46, -0.08, -0.27], ["Ta", 0.54, 2.29, -2.65], ["O", 0.95, 3.32, -0.81], ["O", -1.19, -1.71, -2.88], ["Ta", -0.71, -2.38, 2.57], ["Ta", -0.76, 2.42, 2.53], ["O", -2.95, 1.48, -1.39], ["Ta", 0.58, -2.38, -2.68]]}}}, "notes": {"on all the methods": ["Charges from 0 to −2 were calculated, in a supercell of 70 atoms whose images lie 9.7 Å apart. There, at one mean-value k-point, away from Γ, VASP relaxed 48 defect structures with PBEsol, and then, with r²SCAN, the best at each charge that the defect held. A relaxation stops, often at its first step in the second functional, once it is predicted to gain under 4 meV more in the first or 8 meV in the second (16 after its first step), and that gain is counted. One that runs out of steps may have up to 50 meV left. The size correction (after Kumagai and Oba) uses a static permittivity of 20 to 47 by axis. Of the structures in PBEsol, 20 began from random distortions, at charges of 0, −1 and −2. Where PBEsol left other forms near the best there, the lowest few were relaxed in r²SCAN too. That stage found no clearly lower state that is counted.", "No run was made at a positive charge, since the search stops where PBEsol shows no level of the defect's own for more holes, so such a state isn't ruled out.", "Only the nearest neighbours are listed, so longer bonds may be left out.", "Every value leaves out spin–orbit coupling, which in r²SCAN narrows the host's gap by 0.03 eV (1%).", "The host was relaxed with its symmetry kept. On a coarser k-mesh that both codes took, VASP's gap with the supercell's PAW files differs from our DFT code's in HSE06 by −0.093 eV (−2.0%), and in DD-RSH-CAM by −0.162 eV (−2.9%). The conduction-band bottom is set by our DFT code's gap, so depths below it from VASP's cells would change by as much against VASP's own.", "DD-RSH-CAM's share of exact exchange comes from the electronic permittivity in r²SCAN, and wasn't made self-consistent. Fitted to the screening in the random-phase approximation on r²SCAN's bands, its inverse range is 1.43 Å⁻¹.", "The search can still miss a lower structure. In 91 settled defects of a random sample, twelve further random starting structures at each charge that they held lowered the least energy at some Fermi level by over 0.1 eV in 11, in r²SCAN's first supercell. The median of those falls was 0.4 eV (17% of the gap), and the largest 1.9 eV. Counting unstable charges too, 27 of 424 states fell by over 0.1 eV. This record's values include no such further random structures.", "To scale any error here, 0.1 eV is 2.1% of this crystal's gap in HSE06. The tests and other runs of ours that the methods' notes cite mostly used earlier builds of the programs."], "on r²SCAN": ["Aligned by the mean electrostatic potential, HSE06's valence-band top lies 0.72 eV below r²SCAN's, and its conduction-band bottom 0.39 eV above r²SCAN's, whose gap is 3.63 eV with the supercell's settings. Unless it is said below, a deep level stays put while those edges move, so its depth changes by that edge's shift.", "With r²SCAN, VASP also relaxed the states that are stable or nearly so in a larger supercell, of 168 atoms whose images lie 12.8 Å apart, and corrected them likewise. That changed their energies by +0.05 eV at 0, +0.05 eV at −1 and +0.10 eV at −2. The results include those changes, while the structures and the relaxation that follows a capture are the first cell's. Any other charge takes the change of the nearest one that was repeated. Counting from the valence-band top, the first cell alone gave (0/−1) at 0.89 eV; (−1/−2) at 1.20 eV.", "At a charge of −2, it has 6 O at 1.84 to 2.03 Å, where Ta had 6 O at 1.84 to 2.15 Å. At a charge of −1, with one unpaired electron and 76% of the atoms' spin on one O, it has 6 O at 1.86 to 2.01 Å, where Ta had 6 O at 1.84 to 2.15 Å. At a charge of 0, it has 6 O at 1.79 to 2.11 Å, where Ta had 6 O at 1.84 to 2.15 Å, and two O have formed a bond of 1.52 Å.", "Of that relaxation, 0.37 eV is the correction for the cell's size, mostly for the ions' polarisation beyond it. The motion and its forces are only those within the cell. By the forces that set off that motion, the phonons' mean energy is 53 meV, and so the Huang–Rhys factor is 34. That makes the band 0.73 eV wide at half its height in the cold, and 0.83 eV at 300 K. The two states' parabolas cross 0.39 eV up, which is the classical barrier to capture without light. Any error in HSE06's gap passes into these energies. Stiff modes rule the phonons' mean energy, so the Huang–Rhys factor is a lower bound. In our tests of an earlier version of this method in GaN, emission peaks were 0.15 to 0.9 eV too low, or 4 to 26% of its gap.", "O₂ is taken as no richer than at 1000 K and 1 bar, and all else is at 0 K. With the Fermi level less than 1.60 eV below the conduction-band bottom its energy is below zero, so it would form until it had pushed the Fermi level back.", "In such a compound of Ta, HSE06's gap may be too wide as well as too narrow, and the levels' depths err with it. The edges' error also passes into the formation energies of charged states, and of those with a shallow or localised carrier.", "The chemical potentials rest on energies at 0 K in r²SCAN, by our DFT code, of the elements, the host and any competing phases, each relaxed within its symmetry and searched for lower magnetic states in small cells. Those phases were picked from lists of known and predicted crystals by earlier calculations and learned potentials' estimates, so one may have been missed. Unmeasured cells that seem to be only the host with a little of the guest weren't counted.", "Between the charges 0 and −1 this Al's Bader charge changes by only 0.01 e, so the carriers that make that difference probably lie mostly on the host's atoms.", "Between the charges −1 and −2 this Al's Bader charge changes by only 0.01 e, so the carriers that make that difference probably lie mostly on the host's atoms.", "This Al has no valence electron left to give once the defect's charge is −2, so at 0 the further holes are on the host's atoms."], "on HSE06": ["Our DFT code then relaxed the perfect cell and three of the defect's structures in HSE06, on the same lattice. The perfect cell's atoms moved by up to 0.04 Å, which gained 0.10 eV, and the defect's structures were given the same moves beforehand. The valence-band top and the gap of 4.75 eV are HSE06's by our DFT code for the crystal's own cell, whose atoms were relaxed likewise, but on a k-mesh and with its symmetry kept. That widened the gap by 0.01 eV.", "At each structure's end our DFT code searched for a lower electronic state, with the net spin free. The atoms were held in that search, so it can miss a state that is lower only once they have moved. For the states that count it found none more than 0.03 eV lower.", "With r²SCAN, VASP also relaxed the states that are stable or nearly so in a larger supercell, of 168 atoms whose images lie 12.8 Å apart, and corrected them likewise. That changed their energies by +0.05 eV at 0, +0.05 eV at −1 and +0.10 eV at −2. HSE06 wasn't run in that cell, and its energies at those charges are given the same changes. Any other charge takes the change of the nearest one that was repeated.", "As the Fermi level rises through the gap, the defect's charge goes from 0 to −1, then −2. (0/−1) lies 1.18 eV above the valence-band top and 3.57 eV below the conduction-band bottom. (−1/−2) lies 1.24 eV above the valence-band top and 3.51 eV below the conduction-band bottom. No positive state was found to be stable in the gap.", "Counting from the valence-band top, the study from r²SCAN's energies, in HSE06's gap of 4.74 eV on r²SCAN's structure, has (0/−1) at 0.90 eV; (−1/−2) at 1.25 eV.", "At a charge of −2, it has 6 O at 1.83 to 2.04 Å, where Ta had 6 O at 1.83 to 2.15 Å. At a charge of −1, with one unpaired electron and 83% of the atoms' spin on one O, it has 6 O at 1.87 to 2.02 Å, where Ta had 6 O at 1.83 to 2.15 Å. At a charge of 0, it has 6 O at 1.79 to 2.10 Å, where Ta had 6 O at 1.83 to 2.15 Å, and two O have formed a bond of 1.48 Å.", "The defect's own relaxation in HSE06 gained 0.05 eV at 0, 0.03 eV at −1 and 0.02 eV at −2.", "At a charge of −1 the defect can capture an electron from the conduction-band bottom, which frees 3.51 eV. The atoms then move, by 3.9 amu^½ Å in mass-weighted distance, and give 1.84 eV to phonons, so the emission peaks at 1.67 eV. Of that relaxation, 0.40 eV is the correction for the cell's size, mostly for the ions' polarisation beyond it. The motion and its forces are only those within the cell. By the forces that set off that motion, the phonons' mean energy is 54 meV, and so the Huang–Rhys factor is 34. That makes the band 0.74 eV wide at half its height in the cold, and 0.84 eV at 300 K. The two states' parabolas cross 0.38 eV up, which is the classical barrier to capture without light. Any error in HSE06's gap passes into these energies. Stiff modes rule the phonons' mean energy, so the Huang–Rhys factor is a lower bound. This hybrid's light, as it's calculated here, wasn't checked against measurement.", "The charge −1 is stable by only 0.03 eV, which is within this method's error, so it may not be stable at all. In such a compound of Ta, HSE06's gap may be too wide as well as too narrow, and the levels' depths err with it.", "The search can miss holes that are trapped on separate anions, and the hybrid was given a further start for them only where its notes say so, on one choice of atoms. So a state with several holes may lie lower than any here, by some tenths of an eV or more, which would move or add levels on the valence band's side.", "This Al has no valence electron left to give once the defect's charge is −2, so at 0 the further holes are on the host's atoms."], "on DD-RSH-CAM": ["Our DFT code then relaxed the perfect cell and four of the defect's structures in DD-RSH-CAM, on the same lattice. The perfect cell's atoms moved by up to 0.07 Å, which gained 0.39 eV, and the defect's structures were given the same moves beforehand. The valence-band top and the gap of 5.64 eV are DD-RSH-CAM's by our DFT code for the crystal's own cell, whose atoms were relaxed likewise, but on a k-mesh and with its symmetry kept. That widened the gap by 0.02 eV. DD-RSH-CAM's share of exact exchange falls from 100% at short range to 19% at long range, which is the inverse of the crystal's electronic permittivity, and is half way between at 0.3 Å. Where a band edge is made of d levels whose shell isn't full, DD-RSH-CAM's gap can be far too wide: by 1 to 3 eV in the monoxides from MnO to NiO (Liu et al., 2020, J. Phys.: Condens. Matter 32, 015502). In our tests it is 0.7 eV too wide in TiO₂, whose shell is empty, and in LiCoO₂, whose cobalt has no moment, it is 6.5 eV where HSE06 gives 4.2.", "At each structure's end our DFT code searched for a lower electronic state, with the net spin free. The atoms were held in that search, so it can miss a state that is lower only once they have moved. For the states that count it found none more than 0.03 eV lower.", "At a charge of 0 the defect was also relaxed from this hybrid's state at a charge of −1, with a further hole put on another O nearby, which gave the state that counts, whose gain on relaxing is from there. It takes the larger supercell's change at −1, whatever is said of its own charge.", "With r²SCAN, VASP also relaxed the states that are stable or nearly so in a larger supercell, of 168 atoms whose images lie 12.8 Å apart, and corrected them likewise. That changed their energies by +0.05 eV at 0, +0.05 eV at −1 and +0.10 eV at −2. DD-RSH-CAM wasn't run in that cell, and its energies at those charges are given the same changes. Any other charge takes the change of the nearest one that was repeated.", "As the Fermi level rises through the gap, the defect's charge goes from 0 to −1, then −2. (0/−1) lies 1.80 eV above the valence-band top and 3.84 eV below the conduction-band bottom. (−1/−2) lies 2.19 eV above the valence-band top and 3.46 eV below the conduction-band bottom. No positive state was found to be stable in the gap.", "Counting from the valence-band top, the study from r²SCAN's energies, in HSE06's gap of 4.7 eV, has (0/−1) at 0.90 eV; (−1/−2) at 1.25 eV.", "At a charge of −2, it has 6 O at 1.82 to 2.05 Å, where Ta had 6 O at 1.82 to 2.14 Å. At a charge of −1, with one unpaired electron and 86% of the atoms' spin on one O, it has 6 O at 1.87 to 2.03 Å, where Ta had 6 O at 1.82 to 2.14 Å. At a charge of 0, with two unpaired electrons and 86% of the atoms' spin on two O, it has 6 O at 1.78 to 2.15 Å, where Ta had 6 O at 1.82 to 2.14 Å, and lies 0.3 Å off the site.", "The defect's own relaxation in DD-RSH-CAM gained 1.28 eV at 0, 0.04 eV at −1 and 0.04 eV at −2.", "At a charge of −1 the defect can capture an electron from the conduction-band bottom, which frees 3.46 eV. The atoms then move, by 4.1 amu^½ Å in mass-weighted distance, and give 2.01 eV to phonons, so the emission peaks at 1.45 eV. Of that relaxation, 0.38 eV is the correction for the cell's size, mostly for the ions' polarisation beyond it. The motion and its forces are only those within the cell. By the forces that set off that motion, the phonons' mean energy is 53 meV, and so the Huang–Rhys factor is 38. That makes the band 0.77 eV wide at half its height in the cold, and 0.88 eV at 300 K. The two states' parabolas cross 0.26 eV up, which is the classical barrier to capture without light. Any error in DD-RSH-CAM's gap passes into these energies. Stiff modes rule the phonons' mean energy, so the Huang–Rhys factor is a lower bound. This hybrid's light, as it's calculated here, wasn't checked against measurement.", "The search can miss holes that are trapped on separate anions, and the hybrid was given a further start for them only where its notes say so, on one choice of atoms. So a state with several holes may lie lower than any here, by some tenths of an eV or more, which would move or add levels on the valence band's side.", "A further hole began with its spin parallel to the others. "]}, "run_times": ["HSE06 single point, with a search for lower states, in our DFT code, 2 runs (70 atoms): 213 to 562 s each on 8 vCPUs (AMD EPYC, Intel Xeon).", "HSE06 relaxation, with a search for lower states, in our DFT code (70 atoms): 305 s on 8 vCPUs (AMD EPYC).", "HSE06 band edges of the host in our DFT code (14 atoms): 24 s on 16 vCPUs (AMD EPYC).", "HSE06 relaxation of the host's own cell in our DFT code (14 atoms): 191 s on 8 vCPUs (Intel Xeon).", "HSE06 band edges of the host in our DFT code (14 atoms): 157 s on 8 vCPUs (Intel Xeon).", "HSE06 relaxation, with a search for lower states, in our DFT code, 3 runs (70 atoms): 16 to 26 s each on one H200.", "DD-RSH-CAM single point, with a search for lower states, in our DFT code, 2 runs (70 atoms): 349 to 770 s each on 8 vCPUs (AMD EPYC, Intel Xeon).", "DD-RSH-CAM relaxation, with a search for lower states, in our DFT code, 5 runs (70 atoms): 640 to 5,399 s each on 8 vCPUs (AMD EPYC, Intel Xeon).", "DD-RSH-CAM band edges of the host in our DFT code (14 atoms): 86 s on 16 vCPUs (AMD EPYC).", "DD-RSH-CAM relaxation of the host's own cell in our DFT code (14 atoms): 487 s on 8 vCPUs (Intel Xeon).", "DD-RSH-CAM band edges of the host in our DFT code (14 atoms): 159 s on 8 vCPUs (AMD EPYC).", "HSE06 single point of a reference in our DFT code, 2 runs (1 atoms): 11 to 27 s each on 8 vCPUs (AMD EPYC).", "r²SCAN single point, with a search for lower states, in our DFT code, 4 runs (70 atoms): 47 to 456 s each on 8 vCPUs (AMD EPYC, Intel Xeon).", "r²SCAN single point of a reference in our DFT code, 2 runs (1 atoms): 3 to 4 s each on 8 vCPUs (AMD EPYC).", "G₀W₀ of the host in our DFT code (14 atoms): 18 s on 16 vCPUs (AMD EPYC).", "G₀W₀ of a doped supercell in our DFT code, 2 runs (70 atoms): 83 s each on 16 vCPUs (AMD EPYC)."]}